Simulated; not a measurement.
{"series": "Core levels of the metals, nitrides and oxides that meet in selective deposition", "what_changes": "the surface", "about": "These values are gathered from the members' own records, and the series may have further members that aren't given here. A pair of members is compared in the methods that have both. The methods disagree on it if two put it in opposite orders, each by more than any stated margin, and it's otherwise too close to tell if one is within that margin. Signs are counted likewise. A percentage is null where the mean size is within the margin. Agreement between methods doesn't show that they're right.", "quantities": [{"quantity": "shift from the substrate's own line, of a top atom of the substrate's cation, metal or semiconductor, in eV", "methods_and_checks": ["Plane-wave PAW DFT in VASP 6.6.1, as the difference of total energies with and without a core hole, corrected on a surface for the hole's periodic images. Each functional takes the same structure, which r²SCAN+rVV10 in our DFT code relaxed, mostly from a learned potential's proposal. Each element's binding energies are tied to one measured line, so the functionals' agreement on their size shows little, and it's their changes between members that test them. The runs have a frozen core, and on our test molecules r²SCAN's 2p shifts of Al, Si, P and S were on average 6 to 7% larger than all-electron PySCF's, by up to 0.6 eV, and some metals' were off by as large a share or more. A small shift whose initial- and final-state parts nearly cancel can be off by a larger one. A member with unlike atoms of an element gives the sort that its note names. Unless the quantity names an element, that atom can be of another element from one member to the next, as the one that binds comes first. Outside metals each face has its own zero, its vacuum level, so a change of binding energy between faces includes that of their potentials, and spectra wouldn't show it as it stands. Members can differ in their site and coverage, and their own records have the known errors."], "members": [{"member": "bare Cu(111)", "note": "2p3/2 of Cu bonded to 9 Cu", "r²SCAN": -0.32, "RPBE": -0.31, "PBEsol": -0.32}, {"member": "bare Co(0001)", "note": "2p3/2 of Co bonded to 9 Co; its own record has a doubt", "r²SCAN": -0.13, "RPBE": -0.15, "PBEsol": -0.18}, {"member": "bare Ru(0001)", "note": "3d5/2 of Ru bonded to 9 Ru", "r²SCAN": -0.34, "RPBE": -0.35, "PBEsol": -0.33}, {"member": "Ru(0001), with a quarter layer of O in hcp hollows (2×2)", "note": "3d5/2 of Ru bonded to O and 9 Ru", "r²SCAN": 0.1, "RPBE": 0.08, "PBEsol": 0.08}, {"member": "bare Mo(110)", "note": "3d5/2 of Mo bonded to 10 Mo", "r²SCAN": -0.19, "RPBE": -0.21, "PBEsol": -0.21}, {"member": "Mo(110), with half a layer of O in threefold hollows (2×1)", "note": "3d5/2 of Mo bonded to 2 O and 10 Mo", "r²SCAN": 0.39, "RPBE": 0.33, "PBEsol": 0.33}, {"member": "bare W(110)", "note": "4f7/2 of W bonded to 10 W; its sort is unchecked against measurements", "r²SCAN": -0.23, "RPBE": -0.23, "PBEsol": -0.21}, {"member": "bare TiN(100)", "note": "2p3/2 of Ti bonded to 5 N; its sort is unchecked against measurements", "r²SCAN": 0.07, "RPBE": 0.04, "PBEsol": 0.03}, {"member": "TiN(111), with a full layer of O in the places of the next N, and H on one O in three", "note": "2p3/2 of Ti bonded to 3 O and 3 N; its sort is unchecked against measurements", "r²SCAN": 0.31, "RPBE": 0.28, "PBEsol": 0.27}, {"member": "Si(100)-(2×1), with one H on each dimer atom", "note": "2p3/2 of Si bonded to H and 3 Si", "r²SCAN": 0.27, "HSE06": 0.27, "PBEsol": 0.22}, {"member": "β-Si₃N₄(0001) with 6.0 NH₂ and 6.0 NH per nm²", "note": "2p3/2 of Si bonded to 4 N; only the highest 9 of the 18 such atoms; its sort is unchecked against measurements", "r²SCAN": 0.16, "HSE06": 0.16, "PBEsol": 0.16}, {"member": "hydroxylated α-Al₂O₃(0001), with 15.3 bridging OH per nm²", "note": "2p3/2 of Al bonded to 6 O; the mean of 7 at -0.05 and 7 at 0.28 in r²SCAN", "r²SCAN": 0.12, "HSE06": 0.12, "PBEsol": 0.12}, {"member": "hydroxylated monoclinic HfO₂(-111), with 2.3 terminal OH and 2.3 bridging OH per nm²", "note": "4f7/2 of Hf bonded to 7 O; the mean of 3 at -0.05 and 3 at 0.27 in r²SCAN; its sort is unchecked against measurements", "r²SCAN": 0.11, "HSE06": 0.11, "PBEsol": 0.1}, {"member": "amorphous SiO₂ with 4.1 OH per nm²", "note": "2p3/2 of Si bonded to 4 O; its sort is unchecked against measurements", "r²SCAN": 0.02, "HSE06": 0.02, "PBEsol": 0.04}, {"member": "α-cristobalite SiO₂(101) with 4.9 single silanols per nm²", "note": "2p3/2 of Si bonded to 4 O; only the highest 4 of the 16 such atoms; its sort is unchecked against measurements", "r²SCAN": 0.1, "HSE06": 0.1, "PBEsol": 0.11}, {"member": "amorphous SiO₂ with 4.1 Si–CH₃ per nm²", "note": "2p3/2 of Si bonded to 3 O and C; its sort is unchecked against measurements", "r²SCAN": -0.66, "HSE06": -0.65, "PBEsol": -0.59}, {"member": "α-cristobalite SiO₂(101) with 2.4 OSiMe₃ and 2.4 OH per nm²", "note": "2p3/2 of Si bonded to O and 3 C; its sort is unchecked against measurements", "r²SCAN": -2.14, "HSE06": -2.15, "PBEsol": -1.95}], "agreement": {"margin": 0.1, "all methods": {"on_each_member's_sign": {"agree": 12, "disagree": 0, "too_close_to_tell": 5}, "on_each_pair's_order": {"agree": 106, "disagree": 0, "too_close_to_tell": 30}}, "PBEsol against r²SCAN": {"on_each_member's_sign": {"agree": 12, "disagree": 0, "too_close_to_tell": 5}, "on_each_pair's_order": {"agree": 107, "disagree": 0, "too_close_to_tell": 29}, "mean_difference": 0.00176, "mean_absolute_difference_as_percent_of_the_mean_size": 10.8, "mean_absolute_difference_in_changes_between_members_as_percent_of_their_mean_size": 10.9}, "RPBE against r²SCAN": {"on_each_member's_sign": {"agree": 7, "disagree": 0, "too_close_to_tell": 2}, "on_each_pair's_order": {"agree": 28, "disagree": 0, "too_close_to_tell": 8}, "mean_difference": -0.02, "mean_absolute_difference_as_percent_of_the_mean_size": 9.6, "mean_absolute_difference_in_changes_between_members_as_percent_of_their_mean_size": 7.2}, "HSE06 against r²SCAN": {"on_each_member's_sign": {"agree": 6, "disagree": 0, "too_close_to_tell": 2}, "on_each_pair's_order": {"agree": 19, "disagree": 0, "too_close_to_tell": 9}, "mean_difference": 0.0, "mean_absolute_difference_as_percent_of_the_mean_size": 0.6, "mean_absolute_difference_in_changes_between_members_as_percent_of_their_mean_size": 0.7}}}, {"quantity": "O 1s binding energy from the Fermi level, in eV", "methods_and_checks": ["Plane-wave PAW DFT in VASP 6.6.1, as the difference of total energies with and without a core hole, corrected on a surface for the hole's periodic images. Each functional takes the same structure, which r²SCAN+rVV10 in our DFT code relaxed, mostly from a learned potential's proposal. Each element's binding energies are tied to one measured line, so the functionals' agreement on their size shows little, and it's their changes between members that test them. The runs have a frozen core, and on our test molecules r²SCAN's 2p shifts of Al, Si, P and S were on average 6 to 7% larger than all-electron PySCF's, by up to 0.6 eV, and some metals' were off by as large a share or more. A small shift whose initial- and final-state parts nearly cancel can be off by a larger one. A member with unlike atoms of an element gives the sort that its note names. Unless the quantity names an element, that atom can be of another element from one member to the next, as the one that binds comes first. Outside metals each face has its own zero, its vacuum level, so a change of binding energy between faces includes that of their potentials, and spectra wouldn't show it as it stands. Members can differ in their site and coverage, and their own records have the known errors."], "members": [{"member": "Ru(0001), with a quarter layer of O in hcp hollows (2×2)", "note": "1s of O bonded to 3 Ru", "r²SCAN": 530.12, "RPBE": 530.24, "PBEsol": 530.45}, {"member": "Mo(110), with half a layer of O in threefold hollows (2×1)", "note": "1s of O bonded to 3 Mo", "r²SCAN": 530.12, "RPBE": 530.19, "PBEsol": 530.4}, {"member": "TiN(111), with a full layer of O in the places of the next N, and H on one O in three", "note": "1s of O bonded to H and 3 Ti; its sort is unchecked against measurements", "r²SCAN": 532.67, "RPBE": 532.45, "PBEsol": 532.58}], "agreement": {"margin": 0.1, "all methods": {"on_each_member's_sign": {"agree": 3, "disagree": 0}, "on_each_pair's_order": {"agree": 2, "disagree": 0, "too_close_to_tell": 1}}, "RPBE against r²SCAN": {"on_each_member's_sign": {"agree": 3, "disagree": 0}, "on_each_pair's_order": {"agree": 2, "disagree": 0, "too_close_to_tell": 1}, "mean_difference": -0.01, "mean_absolute_difference_as_percent_of_the_mean_size": 0.0, "mean_absolute_difference_in_changes_between_members_as_percent_of_their_mean_size": 13.3}, "PBEsol against r²SCAN": {"on_each_member's_sign": {"agree": 3, "disagree": 0}, "on_each_pair's_order": {"agree": 2, "disagree": 0, "too_close_to_tell": 1}, "mean_difference": 0.173, "mean_absolute_difference_as_percent_of_the_mean_size": 0.0, "mean_absolute_difference_in_changes_between_members_as_percent_of_their_mean_size": 16.5}}}, {"quantity": "shift from the substrate's own line, of a top atom of the substrate's anion, in eV", "methods_and_checks": ["Plane-wave PAW DFT in VASP 6.6.1, as the difference of total energies with and without a core hole, corrected on a surface for the hole's periodic images. Each functional takes the same structure, which r²SCAN+rVV10 in our DFT code relaxed, mostly from a learned potential's proposal. Each element's binding energies are tied to one measured line, so the functionals' agreement on their size shows little, and it's their changes between members that test them. The runs have a frozen core, and on our test molecules r²SCAN's 2p shifts of Al, Si, P and S were on average 6 to 7% larger than all-electron PySCF's, by up to 0.6 eV, and some metals' were off by as large a share or more. A small shift whose initial- and final-state parts nearly cancel can be off by a larger one. A member with unlike atoms of an element gives the sort that its note names. Unless the quantity names an element, that atom can be of another element from one member to the next, as the one that binds comes first. Outside metals each face has its own zero, its vacuum level, so a change of binding energy between faces includes that of their potentials, and spectra wouldn't show it as it stands. Members can differ in their site and coverage, and their own records have the known errors."], "members": [{"member": "bare TiN(100)", "note": "1s of N bonded to 5 Ti; its sort is unchecked against measurements", "r²SCAN": -0.39, "RPBE": -0.39, "PBEsol": -0.39}, {"member": "TiN(111), with a full layer of O in the places of the next N, and H on one O in three", "note": "1s of N bonded to 6 Ti; its sort is unchecked against measurements", "r²SCAN": 0.13, "RPBE": 0.13, "PBEsol": 0.12}, {"member": "β-Si₃N₄(0001) with 6.0 NH₂ and 6.0 NH per nm²", "note": "1s of N bonded to 2 H and Si; its sort is unchecked against measurements", "r²SCAN": 1.74, "HSE06": 1.73, "PBEsol": 1.61}, {"member": "hydroxylated α-Al₂O₃(0001), with 15.3 bridging OH per nm²", "note": "1s of O bonded to H and 2 Al", "r²SCAN": 1.65, "HSE06": 1.66, "PBEsol": 1.56}, {"member": "hydroxylated monoclinic HfO₂(-111), with 2.3 terminal OH and 2.3 bridging OH per nm²", "note": "1s of O bonded to H and Hf; its sort is unchecked against measurements", "r²SCAN": 0.75, "HSE06": 0.73, "PBEsol": 0.67}, {"member": "amorphous SiO₂ with 4.1 OH per nm²", "note": "1s of O bonded to H and Si; the mean of 2 at -0.41 and 4 at 0.72 in r²SCAN; its sort is unchecked against measurements", "r²SCAN": 0.34, "HSE06": 0.37, "PBEsol": 0.36}, {"member": "α-cristobalite SiO₂(101) with 4.9 single silanols per nm²", "note": "1s of O bonded to H and Si; its sort is unchecked against measurements", "r²SCAN": 0.54, "HSE06": 0.55, "PBEsol": 0.52}, {"member": "amorphous SiO₂ with 4.1 Si–CH₃ per nm²", "note": "1s of O bonded to 2 Si; its sort is unchecked against measurements", "r²SCAN": -0.23, "HSE06": -0.24, "PBEsol": -0.23}, {"member": "α-cristobalite SiO₂(101) with 2.4 OSiMe₃ and 2.4 OH per nm²", "note": "1s of O bonded to H and Si; its sort is unchecked against measurements", "r²SCAN": 0.49, "HSE06": 0.5, "PBEsol": 0.46}], "agreement": {"margin": 0.1, "all methods": {"on_each_member's_sign": {"agree": 9, "disagree": 0}, "on_each_pair's_order": {"agree": 33, "disagree": 0, "too_close_to_tell": 3}}, "PBEsol against r²SCAN": {"on_each_member's_sign": {"agree": 9, "disagree": 0}, "on_each_pair's_order": {"agree": 33, "disagree": 0, "too_close_to_tell": 3}, "mean_difference": -0.0378, "mean_absolute_difference_as_percent_of_the_mean_size": 6.1, "mean_absolute_difference_in_changes_between_members_as_percent_of_their_mean_size": 6.7}, "HSE06 against r²SCAN": {"on_each_member's_sign": {"agree": 7, "disagree": 0}, "on_each_pair's_order": {"agree": 19, "disagree": 0, "too_close_to_tell": 2}, "mean_difference": 0.00286, "mean_absolute_difference_as_percent_of_the_mean_size": 1.7, "mean_absolute_difference_in_changes_between_members_as_percent_of_their_mean_size": 2.4}, "RPBE against r²SCAN": {"on_each_member's_sign": {"agree": 2, "disagree": 0}, "on_each_pair's_order": {"agree": 1, "disagree": 0}, "mean_difference": 0.0, "mean_absolute_difference_as_percent_of_the_mean_size": 0.0, "mean_absolute_difference_in_changes_between_members_as_percent_of_their_mean_size": 0.0}}}, {"quantity": "C 1s binding energy from the clean face's vacuum level, in eV", "methods_and_checks": ["Plane-wave PAW DFT in VASP 6.6.1, as the difference of total energies with and without a core hole, corrected on a surface for the hole's periodic images. Each functional takes the same structure, which r²SCAN+rVV10 in our DFT code relaxed, mostly from a learned potential's proposal. Each element's binding energies are tied to one measured line, so the functionals' agreement on their size shows little, and it's their changes between members that test them. The runs have a frozen core, and on our test molecules r²SCAN's 2p shifts of Al, Si, P and S were on average 6 to 7% larger than all-electron PySCF's, by up to 0.6 eV, and some metals' were off by as large a share or more. A small shift whose initial- and final-state parts nearly cancel can be off by a larger one. A member with unlike atoms of an element gives the sort that its note names. Unless the quantity names an element, that atom can be of another element from one member to the next, as the one that binds comes first. Outside metals each face has its own zero, its vacuum level, so a change of binding energy between faces includes that of their potentials, and spectra wouldn't show it as it stands. Members can differ in their site and coverage, and their own records have the known errors."], "members": [{"member": "amorphous SiO₂ with 4.1 Si–CH₃ per nm²", "note": "1s of C bonded to 3 H and Si; its sort is unchecked against measurements", "r²SCAN": 289.31, "HSE06": 289.33, "PBEsol": 289.33}, {"member": "α-cristobalite SiO₂(101) with 2.4 OSiMe₃ and 2.4 OH per nm²", "note": "1s of C bonded to 3 H and Si; only the highest 4 of the 12 such atoms; its sort is unchecked against measurements", "r²SCAN": 289.0, "HSE06": 289.02, "PBEsol": 289.03}], "agreement": {"margin": 0.1, "all methods": {"on_each_member's_sign": {"agree": 2, "disagree": 0}, "on_each_pair's_order": {"agree": 1, "disagree": 0}}, "HSE06 against r²SCAN": {"on_each_member's_sign": {"agree": 2, "disagree": 0}, "on_each_pair's_order": {"agree": 1, "disagree": 0}, "mean_difference": 0.02, "mean_absolute_difference_as_percent_of_the_mean_size": 0.0, "mean_absolute_difference_in_changes_between_members_as_percent_of_their_mean_size": 0.0}, "PBEsol against r²SCAN": {"on_each_member's_sign": {"agree": 2, "disagree": 0}, "on_each_pair's_order": {"agree": 1, "disagree": 0}, "mean_difference": 0.025, "mean_absolute_difference_as_percent_of_the_mean_size": 0.0, "mean_absolute_difference_in_changes_between_members_as_percent_of_their_mean_size": 3.2}}}]}